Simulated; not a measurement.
{"formula": "Ba3Pt4Zn7", "space_group": "C2/m", "property": "relaxed structure and formation energy", "method": {"name": "r²SCAN", "program": "our DFT code", "known_error": "On alloys and other crystals with few anions or none in our tests, it missed measured formation enthalpies by 0.05 eV per atom and volumes by 1.5% on average. Its competing phases and elements may have used any of our builds. Put on one zero, their energies agreed within 0.13 meV per atom in nine of ten, but about one magnetic run in fifty ended in another state."}, "notes": ["The values with spin–orbit coupling rest on a further run, with no atom moved. All the others leave it out. In our tests on six compounds, our DFT code and VASP differed by 0.01 eV per atom on average in the coupling's effect on the formation energy.", "The hull is built from a list of measured and predicted phases of these elements, in the same method. Most of those were relaxed by a learned potential and then loosely by DFT, which in a few left the potential's cell as it was.", "In our tests the cohesive energies of 22 transition metals missed by 0.4 eV per atom on average, and a compound carries its elements' errors in proportion.", "The states at the Fermi level are averaged over about 0.1 eV.", "A label such as Ba1 counts that element's sites, in the structure's order.", "The formation energy is relative to bcc Ba, fcc Pt and hcp Zn.", "Our list of phases has no other structure of this formula, so none was compared."], "caution": "Some of these results are doubtful; see the notes after them.", "structure": {"cell": {"a": 16.923, "b": 4.444, "c": 10.877, "beta": 130.96}, "sites": [["Ba", "2a", 0, 0, 0], ["Ba", "4i", 0.2961, 0, 0.3103], ["Pt", "4i", 0.0992, 0, 0.8012], ["Pt", "4i", 0.3157, 0, 0.6203], ["Zn", "2c", 0, 0, 0.5], ["Zn", "4i", 0.1106, 0, 0.3824], ["Zn", "4i", 0.2998, 0, 1.0138], ["Zn", "4i", 0.5064, 0, 0.7475]], "relaxed_in": "r²SCAN", "before_relaxation": {"source": "a guess, made by putting other elements into a known structure and scaling its cell", "space_group": "C2/m", "cell": {"a": 16.369, "b": 4.521, "c": 9.878, "beta": 124.99}, "sites": [["Ba", "2a", 0, 0, 0], ["Ba", "4i", 0.3023, 0, 0.2965], ["Pt", "4i", 0.1158, 0, 0.8295], ["Pt", "4i", 0.3345, 0, 0.713], ["Zn", "2c", 0, 0, 0.5], ["Zn", "4i", 0.1471, 0, 0.42], ["Zn", "4i", 0.3211, 0, 0.9745], ["Zn", "4i", 0.4968, 0, 0.7088]]}}, "values": {"formation_energy_eV_per_atom": -0.58, "energy_above_hull_meV_per_atom": 49, "cohesive_energy_eV_per_atom": 3.38, "band_gap_eV": 0.0, "states_at_fermi_level_per_eV_per_atom": 0.4, "unenhanced_sommerfeld_coefficient_mJ_per_K2_per_mol_of_atoms": 0.94, "density_g_per_cm3": 8.87, "volume_Å3_per_atom": 22.06, "magnetic_order": "none", "formation_energy_with_spin_orbit_eV_per_atom": -0.561, "band_gap_with_spin_orbit_eV": 0.0, "states_at_fermi_level_with_spin_orbit_per_eV_per_atom": 0.41, "dimensions_of_bonding": 3, "is_polar": false, "nearest_neighbours_Å": {"Pt–Zn": 2.52, "Zn–Zn": 2.52, "Ba–Pt": 3.16, "Ba–Zn": 3.26}, "neighbours": {"Ba1": "10 Zn (2 at 3.26, 4 at 3.59 and 4 at 4.14 Å), 6 Pt (2 at 3.50 and 4 at 3.85 Å) and 2 Ba at 3.78 Å", "Ba2": "5 Pt (1 at 3.16, 2 at 3.31 and 2 at 3.52 Å), 10 Zn at 3.27 to 3.78 Å and 1 Ba at 3.78 Å", "Pt1": "7 Zn at 2.52 to 2.72 Å and 3 Ba (1 at 3.50 and 2 at 3.52 Å)", "Pt2": "4 Zn (1 at 2.54, 2 at 2.56 and 1 at 2.64 Å), 2 Pt at 3.02 Å and 5 Ba (1 at 3.16, 2 at 3.31 and 2 at 3.85 Å)", "Zn1": "2 Pt at 2.52 Å (180° apart), 2 Zn at 2.88 Å and 4 Ba at 3.43 Å", "Zn2": "4 Pt (2 at 2.56, 1 at 2.64 and 1 at 2.70 Å), 3 Zn (2 at 2.68 and 1 at 2.88 Å) and 3 Ba (1 at 3.26 and 2 at 3.42 Å)", "Zn3": "3 Zn (1 at 2.52 and 2 at 2.68 Å), 3 Pt (1 at 2.57 and 2 at 2.72 Å) and 5 Ba (1 at 3.27, 2 at 3.54 and 2 at 4.14 Å)", "Zn4": "3 Zn (1 at 2.52 and 2 at 2.68 Å), 3 Pt (1 at 2.54 and 2 at 2.56 Å) and 4 Ba (2 at 3.59, 1 at 3.62 and 1 at 3.78 Å) [2 more Zn at 3.44 Å]"}, "lowest_mixture_of_other_formulas": [{"formula": "BaPtZn2", "space_group": "Cmcm", "share_of_atoms": 0.571, "formation_energy_eV_per_atom": -0.602, "structure_is_by_analogy": true}, {"formula": "BaPt2Zn3", "space_group": "Pnma", "share_of_atoms": 0.429, "formation_energy_eV_per_atom": -0.665, "structure_is_from": "our own calculations"}], "energy_above_that_mixture_meV_per_atom": 49}, "notes_on_the_results": {"notes": ["DFT reaches this structure both by itself and after a learned potential has taken the relaxation's first steps. No distortion of lower symmetry was looked for, except any that an order of spins or orbitals brings, so the crystal may be unstable against one.", "The crystal's relaxation moved far from the starting structure.", "No lower state came from starting with parallel spins."]}, "run_times": {"relaxation_and_ground_state": ["The learned potential PET-MAD, first guess at the structure, which DFT may not use (14 atoms): 13 s on 4 vCPUs (AMD EPYC).", "Our DFT code, r²SCAN single point, 2 runs (14 atoms, 40 k-points, spin-polarised): 19 to 24 s each on 4 vCPUs (AMD EPYC).", "Our DFT code, r²SCAN single point, 4 runs (14 atoms): from 8 s (135 k-points, spin-polarised, light settings) to 22 s (288 k-points) on 16 vCPUs, summing to 53 s.", "Our DFT code, r²SCAN relaxation, 4 runs (14 atoms): from 7 s (48 k-points, 5 steps) to 23 s (135 k-points, 11 steps) on 16 vCPUs (AMD EPYC), summing to 56 s.", "Our DFT code, r²SCAN single point with band energies (14 atoms, 135 k-points, bands at 225 k-points): 31 s on 16 vCPUs (AMD EPYC).", "Our DFT code, r²SCAN single point with density of states (14 atoms, 81 k-points, 648-point k-mesh for the density of states): 13 s on 16 vCPUs (AMD EPYC).", "Our DFT code, r²SCAN+SOC single point with density of states (14 atoms, 81 k-points, 648-point k-mesh for the density of states): 77 s on 16 vCPUs (AMD EPYC).", "Together these used 65 vCPU-minutes."]}}